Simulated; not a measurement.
{"formula": "PtPS", "space_group": "Pbcn", "property": "band gap under pressure", "method": {"name": "r²SCAN+rVV10, from cells of slightly less and more volume with the shape and atoms relaxed, at 0 K", "program": "dft", "known_error": "In our tests of r²SCAN on nine mostly stiff crystals without moments, the gap's dE/d ln V was on average 1.0 eV from the measured one and its dE/dP 7 meV per GPa, though a soft crystal's error per GPa can be many times that."}, "notes": ["Its molecules, chains or layers are only weakly bound to one another, so the modulus, and any slope per GPa, is rough.", "The slopes leave out spin–orbit coupling, which can change them.", "The remaining notes are on the crystal's structure and ground state.", "The gap in r²SCAN+rVV10 is typically 20 to 30% too narrow, by our tests."], "caution": "Some of these results are doubtful; see the notes after them.", "values": {"gap_slope_with_pressure_meV_per_GPa": -61.2, "gap_slope_with_log_volume_eV": 2.94, "least_direct_gap_slope_with_log_volume_eV": 3.42, "hydrostatic_bulk_modulus_GPa": 48.0}, "structure": {"cell": {"a": 13.922, "b": 5.644, "c": 5.668}, "sites": [["Pt", "8d", 0.1095, 0.2461, 0.1584], ["P", "8d", 0.0793, 0.1311, 0.7825], ["S", "8d", 0.1498, 0.3653, 0.5453]], "relaxed_in": "r²SCAN+rVV10", "starting_structure": "a guess, made by putting other elements into another crystal's structure, and relaxing or resizing it with learned potentials"}, "ground_state": {"method": "r²SCAN+rVV10", "program": "dft", "energy_above_hull_meV_per_atom": 12, "band_gap_eV": 1.77, "band_gap_with_spin_orbit_eV": 1.68, "magnetic_order": "none"}, "notes_on_the_results": {"notes": ["With 2% less and more volume (steps of 0.02 in ln V), and the shape and atoms relaxed, the pressure changes by +1.09 and −0.83 GPa, which is a bulk modulus of 48.0 GPa. Each 1% of volume changes a by 0.88%, b by 0.06% and c by 0.06%.", "The r²SCAN+rVV10 gap changes by −64 meV when squeezed and by +53 meV when stretched, so dE/d ln V is 2.94 eV and dE/dP is −61.2 meV per GPa.", "The least direct gap changes by −75 meV when squeezed and by +62 meV when stretched, so its dE/d ln V is 3.42 eV and its dE/dP is −71.2 meV per GPa.", "In this method a strain lowers the structure's energy, so it is mechanically unstable, and these results are for it with its symmetry kept.", "The remaining notes are on the crystal's structure and ground state.", "Learned potentials relaxed some other structures of this formula and put them higher, and DFT didn't calculate them, so one may still be lower."]}, "run_times": {"this_property": ["r²SCAN+rVV10 relaxation in a fixed cell, 6 runs (24 atoms, 100 k-points): from 13 s (1 step) to 36 s (6 steps) on 16 vCPUs (AMD EPYC), summing to 2.5 min.", "r²SCAN+rVV10 single point with band energies, 3 runs (24 atoms, bands at 28 k-points): from 12 s to 16 s (both of those: 24 k-points) on 16 vCPUs (AMD EPYC), summing to 40 s.", "Together these used 51 vCPU-minutes."]}}